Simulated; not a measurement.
{"formula": "ZnSiAsP", "space_group": "Cc", "property": "point defect", "of": {"defect": "Nb on Si's site"}, "method": {"name": "HSE06 supercell at one k-point, with the atoms held where r²SCAN left them after a search in PBEsol, and corrected for its size", "program": "VASP 6.6.1, with our DFT code for the band gap and the permittivities, and pydefect 0.10.1 for the correction"}, "notes": ["Charges from +1 to −3 were calculated, in a supercell of 48 atoms whose images lie 10.2 Å apart. There, at one mean-value k-point, away from Γ, VASP relaxed 20 defect structures with PBEsol, and then, with r²SCAN, the best at each charge that the defect held. A relaxation stops, often at its first step in the second functional, once it is predicted to gain under 4 meV more in the first or 8 meV in the second, and that gain is counted. One that runs out of steps may have up to 50 meV left. The size correction (after Kumagai and Oba) uses a static permittivity of 11.8 to 12.0 by axis.", "Where Nb has a partly filled d or f shell, its levels are less sure, since its structures and spins come from semilocal functionals, and a hybrid too can misplace such a shell.", "Each charge's spin was chosen at a k-point that splits degenerate levels, and in PBEsol unless another came close there, so a higher one may be the true one. Only the nearest neighbours are listed, so longer bonds may be left out.", "The remaining notes are on the crystal's structure and ground state.", "The gap in r²SCAN is typically 20 to 30% too narrow, by our tests."], "structure": {"cell": {"a": 7.771, "b": 7.766, "c": 6.576, "beta": 125.75}, "sites": [["Zn", "4a", 0, 0.1338, 0], ["Si", "4a", 0.0137, 0.3803, 0.4998], ["As", "4a", 0.1403, 0.1307, 0.7499], ["P", "4a", 0.1256, 0.3842, 0.2502]], "relaxed_in": "r²SCAN", "starting_structure": "a calculated one from the Open Quantum Materials Database"}, "values": {"host_band_gap_eV": 1.81, "stable_charges": [1, 0, -1], "transition_levels": [{"charges": "+1/0", "above_valence_band_eV": 0.46, "below_conduction_band_eV": 1.35}, {"charges": "0/-1", "above_valence_band_eV": 1.3, "below_conduction_band_eV": 0.51}]}, "ground_state": {"method": "r²SCAN", "program": "our DFT code", "energy_above_hull_meV_per_atom": 4, "magnetic_order": "none"}, "notes_on_the_results": {"notes": ["VASP then ran HSE06 on three of the defect's structures and on the perfect cell, with the atoms held. Those are the states that were stable in r²SCAN or might become so, with any other spin that lay lowest in PBEsol but that neither of the two could hold, and the hybrid hasn't tested any other charge. The valence-band top is the perfect cell's highest level, moved by r²SCAN's step from its k-point to the true top, and the gap of 1.8 eV is HSE06's by our DFT code.", "As the Fermi level rises through the gap, the defect's charge goes from +1 to 0, then −1. (+1/0) lies 0.46 eV above the valence-band top and 1.35 eV below the conduction-band bottom. (0/−1) lies 1.30 eV above the valence-band top and 0.51 eV below the conduction-band bottom.", "Counting from the valence-band top, the study from r²SCAN's energies, in the same gap, has (+1/0) at 0.57 eV; (0/−1) at 1.30 eV.", "At a charge of +1, it has 2 P at 2.40 Å and 2 As at 2.48 Å, where Si had 2 P at 2.26 Å and 2 As at 2.36 Å. At a charge of 0, with one unpaired electron and 84% of the atoms' spin on one Nb, it has 2 P at 2.41 Å and 2 As at 2.50 Å, where Si had 2 P at 2.26 Å and 2 As at 2.36 Å. At a charge of −1, with two unpaired electrons and 85% of the atoms' spin on one Nb, it has 2 P at 2.44 Å and 2 As at 2.52 Å, where Si had 2 P at 2.26 Å and 2 As at 2.36 Å."], "on_the_method": {"known_error": "Twenty donors' levels were 0.13 eV from measured ones on average, but the eight deeper than 0.1 eV were 0.3 off and the worst 1.2."}}, "run_times": {"this_property": ["Our DFT code, r²SCAN single point (8 atoms, 60 k-points): 10 s on 4 vCPUs (AMD EPYC).", "Our DFT code, HSE06 single point with band energies (8 atoms, 100 k-points, bands at 3 k-points): 83 s on 16 vCPUs (AMD EPYC).", "Our DFT code, r²SCAN single point with band energies (8 atoms, 128 k-points, bands at 4 k-points): 17 s on 4 vCPUs (AMD EPYC).", "Our DFT code, r²SCAN DFPT Γ-point phonons, permittivity and Born charges with their ground state (8 atoms, 128 k-points, 432-point k-mesh for the density and further k-points of its own for the field's response): 75 s on 16 vCPUs (AMD EPYC).", "pydefect, finite-size charge corrections, 26 runs: 2 to 3 s each on 4 vCPUs, summing to 55 s.", "Its runs, timed or not, include those on the perfect crystal, and the semilocal search for the defect's structures."]}}